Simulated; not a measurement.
{"formula": "NbGa2Al", "space_group": "I-4m2", "property": "phonon-limited electrical resistivity", "method": {"name": "Harmonic phonons and their coupling to the electrons by linear response in r²SCAN, without spin–orbit coupling, and then the Boltzmann equation, whose result our own script scales to the converged plasma energy", "program": "dft", "known_error": "In our tests it gave 0.35 to 1.6 times the measured resistivities of 37 compounds, and typically 0.85 times."}, "notes": ["Ga and Al are ordered here on sites with like surroundings, over which a real sample may mix them at random. The resistivity is the ordered model's. Scattering by disorder is left out, and can far outweigh the phonons', so the disordered alloy's may be many times higher.", "The mesh of phonons stands for a supercell 11 Å wide. The electrons' smearing of 0.4 eV, with which the phonons were calculated, can hide a weak charge-density wave. For the sums over the Fermi surface, the phonons and their coupling were interpolated onto a much denser mesh.", "The resistivity that is given without an axis is the inverse of the conductivity's mean over directions, the mean free path is a mean too, and the plasma energy a root mean square.", "In our tests on 20 superconductors, λ in r²SCAN was typically 1.5 times the value inferred from experiment."], "values": {"resistivity_300K_microohm_cm": 21, "resistivity_by_axis_300K_microohm_cm": {"a": 20, "c": 25}, "resistivity_rise_300K_percent_per_K": 0.39, "resistivity_77K_microohm_cm": 2.2, "resistivity_of_8nm_wire_along_best_of_three_axes_300K_microohm_cm": 80, "current_weighted_mean_free_path_300K_nm": 38, "drude_lifetime_300K_fs": 56, "electronic_thermal_conductivity_by_wiedemann_franz_300K_W_per_m_K": 34, "plasma_energy_eV": 2.0, "plasma_energy_by_axis_eV": {"a": 2.1, "c": 1.9}, "root_mean_square_fermi_speed_1e6_m_per_s": 0.44, "states_of_both_spins_at_fermi_level_per_eV_per_atom": 0.13, "electron_phonon_coupling_lambda": 0.08, "transport_electron_phonon_coupling": 0.08, "phonon_energy_below_which_half_of_the_transport_coupling_lies_meV": 30, "phonon_energy_below_which_half_of_the_resistivity_at_77K_lies_meV": 17}, "structure": {"cell": {"a": 3.796, "c": 8.698}, "sites": [["Nb", "2a", 0, 0, 0], ["Ga", "2b", 0, 0, 0.5], ["Ga", "2c", 0, 0.5, 0.25], ["Al", "2d", 0, 0.5, 0.75]], "relaxed_in": "r²SCAN", "starting_structure": "a calculated one from the Alexandria database"}, "ground_state": {"method": "r²SCAN", "program": "dft", "energy_above_hull_meV_per_atom": 0, "magnetic_order": "none"}, "notes_on_the_results": {"notes": ["In μΩ cm, the resistivity is 1207 times the transport coupling, λ_tr, over the square of the plasma energy in eV, times 0.91 for how fully 300 K excites the phonons, and times 0.97 for the rest: the current favours the states that scatter least, and the bands change within kT of the Fermi level. The rise with temperature and the value at 77 K are by Ziman's formula, which at 77 K lay 10 to 80% above the full Boltzmann equation in our tests.", "The wire is a square one along c, the best of three directions at right angles, whose walls scatter every electron diffusely. Wires in other directions may differ: in our two tests on cubic metals, they gave up to 7% more in NiAl, and about twice as much in ReO₃.", "The mean free path isn't scaled to the converged plasma energy, and its convergence with the mesh for the Fermi surface wasn't checked. With an eighth of the points on the mesh for the Fermi surface, the resistivity comes out 2% higher, and changes by up to 2% along single directions, and the wire's differs by under 1%. The density of states on the mesh for the Fermi surface is 10% below the converged one, so λ is probably about as much too low. The figure that is given for the states at the Fermi level is the converged one, and not the mesh's. There were 2 runs, in which the phonons' mesh, the k-points and the Fermi surface's mesh stood for supercells of the following widths. At 11, 34 and 84 Å, the Fermi surface wasn't well resolved, and λ was 0.080. The run at 11, 34 and 114 Å gave this result. The phonons' own mesh wasn't refined. The phonons were calculated directly at none of the wavevectors that would double the primitive cell, so an instability there could be missed."]}, "run_times": {"this_property": ["r²SCAN single point (4 atoms, 147 k-points): 5 s on 4 vCPUs (Intel Xeon).", "r²SCAN relaxation (4 atoms, 600 k-points, 2 steps): 10 s on 4 vCPUs (Intel Xeon).", "r²SCAN relaxation (4 atoms, 3,888 k-points, 3 steps): 11 s on 16 vCPUs (Intel Xeon).", "r²SCAN DFPT electron–phonon coupling with its ground state, Boltzmann resistivity and Eliashberg equations (4 atoms, 9×9×9 k-mesh, 3×3×3 q-mesh, 22×22×22 fine k- and q-mesh): 28 min on 16 vCPUs (Intel Xeon).", "r²SCAN DFPT electron–phonon coupling with its ground state, Boltzmann resistivity and Eliashberg equations (4 atoms, 9×9×9 k-mesh, 3×3×3 q-mesh, 30×30×30 fine k- and q-mesh): 7.9 min on 60 vCPUs (Intel Xeon).", "Together these used 15 vCPU-hours."]}}